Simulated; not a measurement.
{"material": "amorphous SiO₂/largely crystalline HfO₂ with an oxide layer of 75% Ra and 25% Y", "family": "dipole layers between amorphous silica and largely crystalline hafnia", "design": {"dopant": "Ra", "codopant": "Y", "share": 25}, "added_cations_1e14_per_cm2": {"Ra": 5.44, "Y": 1.81}, "method": "Learned potentials made this structure. NEP89 quenched the two films, and PET-MAD relaxed them, and then, with every mass set to 25 u, melted the middle of the stack at 5000 K, held it at 3200 K for 4.5 ps, cooled it to 1400 K in 9 ps and then to 100 K, and relaxed it. r²SCAN at 500 eV (PAW, Γ point, dipole correction) then relaxed it for up to 12 steps, towards 0.12 eV/Å. Atoms tagged 0 stayed where the potentials put them, and those tagged 2 moved as one body. The undoped stacks' and crystalline oxides' values were calculated beforehand in the DFT code, with the same PAW files. A threshold shift is the vacuum step of a blank, which is the same stack with a layer of HfO₂, less this stack's.", "check_against_measurements": "This method missed its check: for six elements, differences between mean shifts were 0.32 V off, where 0.25 was allowed and predicting no change gives 0.44. That supports a large change's direction, and not its size. The other quantities are unchecked. No measured shift was compared for Ra. Measured with Y alone, in other stacks: −0.14 V for 0.1 nm of its oxide, and −0.22 V for 0.7 nm (Zheng et al., IEEE Transactions on Electron Devices, 2022).", "limits": "There is no silicon channel, gate metal or fixed charge, and the layer was put at the interface by hand. The potentials have no explicit long-range electrostatics. PET-MAD's energies favour large dipoles more than r²SCAN's do, so it probably exaggerates differences between layers. The slab's free faces can set its gap. The melt's height is fixed by an assumed volume for each oxide, which the added thickness mostly repeats.", "note": "This is one small glass. Its step scatters from glass to glass by 0.6 to 1.2 V, depending on the layer, so only the mean of many is a prediction. A state's shares are as the DFT code divides it among the atoms, and another division would give other shares.", "zero_of_the_shifts": "The blank only adds HfO₂ to HfO₂, which should shift nothing, yet its vacuum step lies 0.26 ± 0.05 V from that of the stack with no layer, for an unknown cause. So the zero of these shifts is unsure by about that much, and those from the blank were mostly more negative than the measured ones.", "threshold_shift_of_all_cells_V": {"mean": -0.952, "standard_error": 0.089, "cells": 128, "mean_from_the_stack_with_no_layer": -0.687}, "r2SCAN": {"vacuum_step_hafnia_less_silica_eV": 0.624, "slab_gap_eV": 3.506, "highest_filled_state_shares": {"O": 0.95, "Si": 0.0, "Hf": 0.04, "Ra": 0.01, "Y": 0.0}, "lowest_empty_state_shares": {"O": 0.7, "Si": 0.25, "Hf": 0.01, "Ra": 0.02, "Y": 0.02}, "threshold_shift_V": -2.209, "largest_force_left_eV_per_angstrom": 0.079, "dopants": {"Ra": {"effective_coordination_number": 7.02, "oxygen_bond_angstrom": 2.875, "share_of_its_oxygens_on_Si": 0.11, "share_of_its_oxygens_on_Hf": 0.89}, "Y": {"effective_coordination_number": 5.3, "oxygen_bond_angstrom": 2.27, "share_of_its_oxygens_on_Si": 0.54, "share_of_its_oxygens_on_Hf": 0.46}}, "Si_O_Si_bridges": 46, "oxygens_on_one_Si": 4, "O_O_bonds": 0}, "structure_from_the_learned_potentials": {"cell_angstrom": [10.5, 10.5, 30.0], "elements": "O O Si O O O O Si O O O Si O O O Si O Si Si O O O O O O O Si O Si Si O O O Si O O Si O Si O Si O O O O Si O O Si O Si O O O O Si O O Si O O Si Si O O Si Si O Si Si O O O Hf O Hf O Hf Hf Hf Hf Hf O O O O O Hf O O O O O O O Hf O Hf O Hf O Hf O O Hf O Hf O Hf O O O Hf O O O O Hf O O O O O Hf O Hf Hf O O O Hf O Hf O O O O Hf O Hf O O O O Ra Ra Y O O Ra O Ra Y O Ra O O O O Ra O", "tags": "01110110011110011111010011011001010100000110011000001100011110110000110111122212122222121112121122212221112212111122212212121121121111112222212111111111111111111", "positions_angstrom": [[8.967, 6.445, 8.367], [10.158, 10.445, 13.114], [0.785, 2.023, 10.882], [5.084, 6.779, 9.907], [9.405, 0.626, 8.254], [8.079, 8.951, 12.805], [9.329, 4.988, 10.56], [9.169, 3.607, 6.498], [5.308, 5.463, 5.54], [4.073, 2.572, 11.251], [3.534, 7.734, 11.788], [7.585, 7.526, 12.152], [10.428, 6.796, 17.732], [7.286, 8.563, 8.131], [1.901, 3.538, 7.78], [1.256, 0.356, 13.231], [8.708, 0.026, 10.825], [2.025, 4.337, 9.14], [9.774, 10.36, 9.6], [2.828, 9.482, 9.902], [4.008, 9.13, 7.62], [4.747, 5.179, 11.975], [6.119, 5.39, 7.972], [0.86, 5.498, 9.041], [4.442, 10.426, 11.632], [7.918, 3.652, 12.4], [3.455, 10.267, 8.616], [8.186, 6.386, 13.106], [3.24, 9.312, 11.456], [6.698, 5.622, 6.42], [3.082, 10.198, 5.458], [0.644, 0.59, 10.132], [2.336, 0.606, 7.792], [8.684, 10.395, 12.426], [7.866, 4.524, 6.073], [1.462, 1.722, 12.337], [9.377, 0.523, 6.626], [7.292, 7.122, 6.065], [1.704, 3.716, 6.178], [3.676, 7.601, 5.324], [1.979, 0.696, 6.197], [2.039, 9.616, 12.515], [5.975, 7.447, 12.324], [3.804, 6.419, 7.504], [4.608, 0.813, 9.138], [4.351, 3.65, 12.458], [6.412, 1.671, 10.994], [8.884, 2.026, 6.174], [8.414, 7.812, 9.042], [9.402, 3.874, 8.084], [4.685, 5.792, 8.696], [0.396, 0.261, 6.049], [1.62, 3.244, 10.269], [3.581, 4.768, 9.385], [2.661, 4.949, 5.615], [9.754, 5.168, 8.988], [0.123, 4.007, 5.816], [9.776, 2.52, 11.142], [6.981, 2.312, 12.37], [3.265, 3.83, 13.568], [7.897, 7.516, 10.561], [7.172, 8.71, 6.497], [9.449, 3.974, 11.823], [5.732, 3.012, 13.188], [8.358, 9.813, 6.128], [4.127, 9.036, 6.003], [3.829, 6.07, 5.922], [2.122, 2.226, 5.621], [4.796, 6.737, 11.493], [4.857, 1.236, 10.712], [5.762, 9.239, 5.831], [9.747, 8.776, 9.247], [3.693, 0.97, 17.874], [8.928, 10.448, 20.468], [9.486, 9.057, 15.955], [3.82, 9.399, 23.141], [0.319, 5.518, 24.621], [2.068, 1.562, 24.244], [1.683, 0.301, 20.484], [7.316, 4.155, 23.151], [2.131, 4.463, 20.308], [2.069, 6.814, 24.249], [9.059, 5.565, 22.669], [7.321, 7.963, 24.675], [9.056, 0.314, 22.658], [0.318, 7.96, 24.671], [3.526, 9.7, 20.89], [0.318, 4.152, 23.146], [7.418, 9.336, 21.008], [6.481, 3.262, 16.029], [10.424, 1.494, 20.261], [5.571, 8.284, 22.86], [7.855, 1.592, 20.035], [2.067, 5.564, 22.665], [1.666, 0.808, 14.677], [2.98, 9.948, 16.606], [7.316, 2.71, 24.673], [7.318, 9.401, 23.141], [9.065, 3.038, 22.857], [3.294, 8.105, 19.654], [9.068, 8.284, 22.857], [0.317, 9.4, 23.142], [7.313, 0.268, 24.615], [8.98, 3.901, 18.466], [7.14, 4.709, 17.573], [0.206, 9.511, 21.109], [9.064, 1.564, 24.243], [5.567, 3.038, 22.859], [1.994, 2.251, 17.729], [5.57, 5.567, 22.667], [1.581, 4.261, 18.367], [4.461, 0.172, 15.479], [10.459, 4.851, 17.044], [0.24, 4.241, 20.991], [3.82, 0.265, 24.614], [2.07, 3.035, 22.854], [0.319, 2.708, 24.666], [0.218, 8.798, 17.431], [5.566, 0.315, 22.655], [3.819, 7.959, 24.671], [7.412, 4.182, 21.022], [2.069, 8.285, 22.857], [6.254, 5.983, 16.225], [5.57, 6.814, 24.254], [2.384, 2.181, 19.816], [5.785, 5.353, 20.364], [5.566, 1.561, 24.244], [6.446, 0.831, 17.546], [5.0, 7.103, 19.938], [0.31, 0.267, 24.614], [5.082, 1.746, 16.496], [9.224, 9.506, 18.71], [9.08, 3.114, 20.311], [1.194, 0.4, 17.279], [3.266, 3.004, 16.366], [4.02, 4.268, 20.979], [7.315, 5.518, 24.631], [9.067, 6.815, 24.253], [3.815, 2.707, 24.673], [3.818, 4.151, 23.148], [2.065, 0.312, 22.661], [3.967, 8.548, 17.784], [3.818, 5.517, 24.623], [1.667, 9.25, 19.093], [9.726, 6.911, 20.414], [5.265, 1.508, 20.211], [1.444, 3.236, 14.464], [8.711, 4.911, 15.996], [0.408, 2.878, 16.464], [3.548, 5.758, 16.702], [2.224, 6.41, 19.855], [0.107, 7.356, 14.156], [7.15, 4.912, 14.507], [5.534, 4.175, 18.69], [6.683, 8.49, 17.878], [1.786, 8.406, 16.105], [7.792, 1.101, 13.112], [7.308, 6.099, 19.031], [10.427, 4.271, 13.038], [8.852, 1.113, 16.375], [1.173, 5.269, 15.512]]}, "structure_after_r2SCAN": {"cell_angstrom": [10.5, 10.5, 30.0], "elements": "O O Si O O O O Si O O O Si O O O Si O Si Si O O O O O O O Si O Si Si O O O Si O O Si O Si O Si O O O O Si O O Si O Si O O O O Si O O Si O O Si Si O O Si Si O Si Si O O O Hf O Hf O Hf Hf Hf Hf Hf O O O O O Hf O O O O O O O Hf O Hf O Hf O Hf O O Hf O Hf O Hf O O O Hf O O O O Hf O O O O O Hf O Hf Hf O O O Hf O Hf O O O O Hf O Hf O O O O Ra Ra Y O O Ra O Ra Y O Ra O O O O Ra O", "tags": "01110110011110011111010011011001010100000110011000001100011110110000110111122212122222121112121122212221112212111122212212121121121111112222212111111111111111111", "positions_angstrom": [[8.967, 6.445, 8.367], [10.161, 10.431, 13.062], [0.786, 2.002, 10.863], [5.078, 6.814, 9.866], [9.405, 0.626, 8.254], [8.1, 8.911, 12.773], [9.297, 4.97, 10.528], [9.169, 3.607, 6.498], [5.308, 5.463, 5.54], [4.09, 2.587, 11.162], [3.523, 7.714, 11.747], [7.566, 7.508, 12.131], [10.281, 6.735, 17.611], [7.286, 8.563, 8.131], [1.901, 3.538, 7.78], [1.247, 0.334, 13.209], [8.707, 0.007, 10.813], [2.022, 4.332, 9.149], [9.774, 10.353, 9.603], [2.834, 9.469, 9.887], [4.008, 9.13, 7.62], [4.841, 5.182, 11.893], [6.119, 5.39, 7.972], [0.86, 5.498, 9.041], [4.418, 10.428, 11.624], [7.9, 3.593, 12.319], [3.455, 10.267, 8.616], [8.133, 6.312, 13.008], [3.23, 9.299, 11.455], [6.698, 5.622, 6.42], [3.082, 10.198, 5.458], [0.656, 0.57, 10.099], [2.336, 0.606, 7.792], [8.684, 10.363, 12.423], [7.866, 4.524, 6.073], [1.48, 1.686, 12.292], [9.377, 0.523, 6.626], [7.292, 7.122, 6.065], [1.704, 3.716, 6.178], [3.676, 7.601, 5.324], [1.979, 0.696, 6.197], [2.02, 9.586, 12.491], [5.954, 7.512, 12.282], [3.804, 6.419, 7.504], [4.608, 0.813, 9.138], [4.358, 3.668, 12.374], [6.421, 1.613, 10.96], [8.884, 2.026, 6.174], [8.414, 7.812, 9.042], [9.402, 3.874, 8.084], [4.685, 5.792, 8.696], [0.396, 0.261, 6.049], [1.622, 3.225, 10.246], [3.576, 4.775, 9.37], [2.661, 4.949, 5.615], [9.754, 5.168, 8.988], [0.123, 4.007, 5.816], [9.775, 2.502, 11.069], [6.968, 2.263, 12.34], [3.226, 3.92, 13.407], [7.875, 7.514, 10.531], [7.172, 8.71, 6.497], [9.432, 3.941, 11.785], [5.701, 2.973, 13.118], [8.358, 9.813, 6.128], [4.127, 9.036, 6.003], [3.829, 6.07, 5.922], [2.122, 2.226, 5.621], [4.808, 6.752, 11.462], [4.859, 1.224, 10.707], [5.762, 9.239, 5.831], [9.75, 8.773, 9.218], [3.591, 0.972, 17.713], [8.775, 10.357, 20.299], [9.349, 8.976, 15.815], [3.652, 9.284, 22.974], [0.15, 5.403, 24.453], [1.899, 1.448, 24.077], [1.529, 0.205, 20.323], [7.147, 4.04, 22.984], [1.965, 4.394, 20.166], [1.9, 6.7, 24.082], [8.89, 5.45, 22.502], [7.152, 7.848, 24.508], [8.888, 0.2, 22.49], [0.15, 7.846, 24.504], [3.375, 9.598, 20.759], [0.149, 4.037, 22.979], [7.277, 9.227, 20.832], [6.456, 3.137, 15.88], [10.274, 1.41, 20.219], [5.402, 8.17, 22.693], [7.737, 1.493, 19.792], [1.899, 5.449, 22.498], [1.66, 0.793, 14.642], [2.863, 9.879, 16.531], [7.147, 2.595, 24.506], [7.149, 9.286, 22.974], [8.896, 2.924, 22.69], [3.178, 8.024, 19.509], [8.899, 8.17, 22.69], [0.148, 9.285, 22.975], [7.144, 0.153, 24.448], [8.871, 3.814, 18.34], [7.023, 4.611, 17.446], [0.058, 9.397, 20.934], [8.895, 1.45, 24.076], [5.398, 2.924, 22.692], [1.888, 2.196, 17.58], [5.401, 5.452, 22.5], [1.491, 4.196, 18.216], [4.322, 0.076, 15.341], [10.357, 4.802, 16.936], [0.075, 4.169, 20.829], [3.651, 0.15, 24.447], [1.901, 2.921, 22.687], [0.15, 2.593, 24.499], [0.071, 8.723, 17.284], [5.397, 0.201, 22.488], [3.65, 7.845, 24.504], [7.232, 4.051, 20.863], [1.9, 8.171, 22.69], [6.146, 5.884, 16.091], [5.401, 6.699, 24.086], [2.219, 2.089, 19.667], [5.611, 5.229, 20.193], [5.397, 1.446, 24.077], [6.283, 0.705, 17.376], [4.853, 6.981, 19.784], [0.141, 0.153, 24.446], [4.976, 1.656, 16.328], [9.096, 9.462, 18.539], [8.917, 3.016, 20.186], [1.065, 0.362, 17.203], [3.14, 2.962, 16.164], [3.856, 4.164, 20.814], [7.146, 5.403, 24.464], [8.898, 6.701, 24.086], [3.646, 2.593, 24.506], [3.65, 4.037, 22.98], [1.897, 0.198, 22.494], [3.881, 8.487, 17.657], [3.649, 5.403, 24.456], [1.576, 9.173, 18.909], [9.449, 6.819, 20.251], [5.13, 1.407, 20.058], [1.476, 3.243, 14.456], [8.625, 4.869, 15.879], [0.303, 2.836, 16.334], [3.428, 5.751, 16.681], [2.105, 6.325, 19.679], [0.063, 7.253, 14.072], [7.075, 4.852, 14.439], [5.379, 4.07, 18.5], [6.62, 8.421, 17.67], [1.672, 8.367, 15.965], [7.77, 1.059, 13.098], [7.155, 5.982, 18.899], [10.424, 4.248, 12.968], [8.746, 1.112, 16.418], [1.105, 5.226, 15.443]]}, "run_times": ["melt and quench of 2 cells with the learned potential PET-MAD, 64 runs (161 atoms): 4,298 to 8,013 s each on 4 vCPUs (AMD EPYC).", "r²SCAN relaxation, 128 runs (161 atoms): 317 to 2,439 s each on 16 vCPUs (AMD EPYC, Intel Xeon).", "HSE06 single point, 4 runs (161 atoms): 705 to 939 s each on 16 vCPUs (AMD EPYC, Intel Xeon)."]}